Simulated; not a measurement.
{"material": "amorphous Si₀.₇Al₀.₃O₁.₅₉N₀.₁₈ on 4H-SiC", "family": "amorphous insulators on GaN and silicon carbide", "design": {"channel": "4H-SiC", "host": "Si", "guest": "Al", "share": 0.3, "nitrogen": 0.1}, "what": "one periodic stack of amorphous Si₀.₇Al₀.₃O₁.₅₉N₀.₁₈ and 4H-SiC(0001), with two interfaces", "formula": "Al12C120H24N8O74Si148", "method": "Quenched from the melt with the learned potential PET-MAD, and partly relaxed in r²SCAN with the channel's inner planes held. The barriers use this stack's line-up, HSE06 edges for the channel, and dielectric-dependent PBE0 edges for the vibrating glass. The channel is two mirrored halves, whose backs are capped with hydrogen and face each other across a gap.", "check_against_measurements": {"summary": "Barriers for holes were compared with 18 photoemission values from three groups, mostly of simple oxides on GaN. A change of insulator within one group's values was 0.63 eV off, against 1.03 eV for predicting no change, but among the metal oxides alone it was hardly better than predicting no change. Barriers for electrons failed the same check (1.6 eV off, no better than no change), and oxynitrides, the interface's own dipole and the other properties are unchecked.", "properties": {"barrier for holes": {"bar": "missed, with an error in a change of 0.63 eV, where 0.5 was allowed and predicting no change gives 1.03", "least_change_taken_as_resolved": "0.65 eV"}}, "failed": {"barrier for electrons": "an error in a change of 1.63 eV, against a bar of 0.50 and 1.60 for predicting no change"}}, "known_limit": "Against 12 measured cases on GaN and SiC, ten of this method's conduction edges were within about 0.8 eV, as often high as low. MgO's was about 3 eV too low, and that of an oxide of Al and Ti 1.5 eV too high. So a change in the barrier for electrons between insulators was no better than predicting none.", "caveats": ["By our own rule, a cell is partly crystallised if its cations' strongest Bragg peak is over half a perfect crystal's. Glassy ones have 0.15 to 0.4 of it, and some lie between.", "The hybrid's gaps of these glasses can miss those of real films by about 2 eV either way. Silica's is 9.9 eV against a measured 8.9 (Afanas'ev and Stesmans, 2000), and MgO's barriers on GaN are 2.3 eV for holes and 0.1 for electrons, against a measured 1.2 and 2.8 (Supardan and colleagues, 2019)."], "against_photoemission": "This very pair wasn't compared. In the check's SiO₂ on 4H-SiC, the insulator's conduction edge over the channel's valence edge is 0.13 eV above one group's measured value, and the barrier for holes is 0.88 eV above one group's measured value. Nitrogen moves the valence edge, and this design may miss by another amount.", "quench_ps": 13.8, "partly_crystallised": false, "strongest_bragg_peak_of_the_cations": 0.18, "barriers_ev": {"electrons": 3.147, "holes": 1.801}, "r2scan_gap_at_one_k_point_ev": 2.202, "largest_force_left_ev_angstrom": 0.089, "structure_from_learned_potential": {"lattice_angstrom": [[9.228, 5.328, 0.0], [-9.228, 5.328, 0.0], [0.0, 0.0, 46.266]], "sites_fractional": [["Si", 0.9996, 0.5003, 0.5918], ["Si", 0.1623, 0.8374, 0.5943], ["Si", 0.991, 0.9946, 0.5924], ["Si", 0.1596, 0.3314, 0.5917], ["Si", 0.33, 0.6711, 0.594], ["Si", 0.3269, 0.1683, 0.5924], ["Si", 0.4976, 0.4984, 0.5909], ["Si", 0.6621, 0.8264, 0.5927], ["Si", 0.495, 0.0069, 0.5941], ["Si", 0.6615, 0.3332, 0.5921], ["Si", 0.8298, 0.6651, 0.5901], ["Si", 0.8305, 0.1684, 0.5921], ["C", 0.164, 0.6698, 0.5797], ["C", 0.3286, 0.0013, 0.5791], ["C", 0.1591, 0.1648, 0.5794], ["C", 0.3285, 0.5, 0.5803], ["C", 0.4983, 0.8372, 0.581], ["C", 0.4956, 0.3323, 0.5778], ["C", 0.6626, 0.6643, 0.5767], ["C", 0.8269, 0.9984, 0.5797], ["C", 0.664, 0.1672, 0.5791], ["C", 0.8315, 0.4979, 0.579], ["C", 0.9967, 0.8331, 0.5785], ["C", 0.9975, 0.3333, 0.5778], ["Si", 0.1665, 0.6678, 0.5384], ["Si", 0.3326, 1.0, 0.5383], ["Si", 0.1654, 0.1662, 0.538], ["Si", 0.3323, 0.5002, 0.5383], ["Si", 0.4997, 0.8345, 0.5388], ["Si", 0.4995, 0.333, 0.5375], ["Si", 0.666, 0.6663, 0.537], ["Si", 0.8319, 0.9994, 0.5382], ["Si", 0.6659, 0.1664, 0.5381], ["Si", 0.8329, 0.4992, 0.5378], ["Si", 0.9999, 0.8336, 0.5378], ["Si", 0.9998, 0.3333, 0.5374], ["C", 0.1667, 0.5, 0.5244], ["C", 0.3333, 0.8333, 0.5244], ["C", 0.1667, 1.0, 0.5244], ["C", 0.3333, 0.3333, 0.5244], ["C", 0.5, 0.6667, 0.5244], ["C", 0.5, 0.1667, 0.5244], ["C", 0.6667, 0.5, 0.5244], ["C", 0.8333, 0.8333, 0.5244], ["C", 0.6667, 1.0, 0.5244], ["C", 0.8333, 0.3333, 0.5244], ["C", 0.0, 0.6667, 0.5244], ["C", 0.0, 0.1667, 0.5244], ["Si", 0.1667, 0.5, 0.4835], ["Si", 0.3333, 0.8333, 0.4835], ["Si", 0.1667, 1.0, 0.4835], ["Si", 0.3333, 0.3333, 0.4835], ["Si", 0.5, 0.6667, 0.4835], ["Si", 0.5, 0.1667, 0.4835], ["Si", 0.6667, 0.5, 0.4835], ["Si", 0.8333, 0.8333, 0.4835], ["Si", 0.6667, 1.0, 0.4835], ["Si", 0.8333, 0.3333, 0.4835], ["Si", 0.0, 0.6667, 0.4835], ["Si", 0.0, 0.1667, 0.4835], ["C", 0.1667, 0.6667, 0.4698], ["C", 0.3333, 0.0, 0.4698], ["C", 0.1667, 0.1667, 0.4698], ["C", 0.3333, 0.5, 0.4698], ["C", 0.5, 0.8333, 0.4698], ["C", 0.5, 0.3333, 0.4698], ["C", 0.6667, 0.6667, 0.4698], ["C", 0.8333, 0.0, 0.4698], ["C", 0.6667, 0.1667, 0.4698], ["C", 0.8333, 0.5, 0.4698], ["C", 0.0, 0.8333, 0.4698], ["C", 0.0, 0.3333, 0.4698], ["Si", 0.1667, 0.6667, 0.429], ["Si", 0.3333, 0.0, 0.429], ["Si", 0.1667, 0.1667, 0.429], ["Si", 0.3333, 0.5, 0.429], ["Si", 0.5, 0.8333, 0.429], ["Si", 0.5, 0.3333, 0.429], ["Si", 0.6667, 0.6667, 0.429], ["Si", 0.8333, 0.0, 0.429], ["Si", 0.6667, 0.1667, 0.429], ["Si", 0.8333, 0.5, 0.429], ["Si", 0.0, 0.8333, 0.429], ["Si", 0.0, 0.3333, 0.429], ["C", 1.0, 0.5, 0.4156], ["C", 0.1667, 0.8333, 0.4156], ["C", 0.0, 0.0, 0.4156], ["C", 0.1667, 0.3333, 0.4156], ["C", 0.3333, 0.6667, 0.4156], ["C", 0.3333, 0.1667, 0.4156], ["C", 0.5, 0.5, 0.4156], ["C", 0.6667, 0.8333, 0.4156], ["C", 0.5, 1.0, 0.4156], ["C", 0.6667, 0.3333, 0.4156], ["C", 0.8333, 0.6667, 0.4156], ["C", 0.8333, 0.1667, 0.4156], ["Si", 1.0, 0.5, 0.3746], ["Si", 0.1667, 0.8333, 0.3746], ["Si", 0.0, 0.0, 0.3746], ["Si", 0.1667, 0.3333, 0.3746], ["Si", 0.3333, 0.6667, 0.3746], ["Si", 0.3333, 0.1667, 0.3746], ["Si", 0.5, 0.5, 0.3746], ["Si", 0.6667, 0.8333, 0.3746], ["Si", 0.5, 1.0, 0.3746], ["Si", 0.6667, 0.3333, 0.3746], ["Si", 0.8333, 0.6667, 0.3746], ["Si", 0.8333, 0.1667, 0.3746], ["C", 0.1667, 0.6667, 0.361], ["C", 0.3333, 0.0, 0.361], ["C", 0.1667, 0.1667, 0.361], ["C", 0.3333, 0.5, 0.361], ["C", 0.5, 0.8333, 0.361], ["C", 0.5, 0.3333, 0.361], ["C", 0.6667, 0.6667, 0.361], ["C", 0.8333, 0.0, 0.361], ["C", 0.6667, 0.1667, 0.361], ["C", 0.8333, 0.5, 0.361], ["C", 0.0, 0.8333, 0.361], ["C", 0.0, 0.3333, 0.361], ["H", 0.1667, 0.6667, 0.3379], ["H", 0.3333, 0.0, 0.3379], ["H", 0.1667, 0.1667, 0.3379], ["H", 0.3333, 0.5, 0.3379], ["H", 0.5, 0.8333, 0.3379], ["H", 0.5, 0.3333, 0.3379], ["H", 0.6667, 0.6667, 0.3379], ["H", 0.8333, 0.0, 0.3379], ["H", 0.6667, 0.1667, 0.3379], ["H", 0.8333, 0.5, 0.3379], ["H", 0.0, 0.8333, 0.3379], ["H", 0.0, 0.3333, 0.3379], ["Si", 0.0062, 0.5024, 0.003], ["Si", 0.1741, 0.8391, 0.0035], ["Si", 0.9989, 0.0043, 0.0009], ["Si", 0.1724, 0.3371, 0.9995], ["Si", 0.3343, 0.6678, 0.0007], ["Si", 0.332, 0.167, 0.0001], ["Si", 0.5099, 0.5183, 0.9955], ["Si", 0.6683, 0.8414, 0.9997], ["Si", 0.501, 0.0043, 0.0009], ["Si", 0.6719, 0.3403, 0.0001], ["Si", 0.8488, 0.6757, 0.0001], ["Si", 0.8381, 0.1783, 0.9995], ["C", 0.1701, 0.6705, 0.015], ["C", 0.3375, 0.005, 0.0153], ["C", 0.1677, 0.1688, 0.0134], ["C", 0.342, 0.506, 0.0133], ["C", 0.5003, 0.8366, 0.0134], ["C", 0.5023, 0.342, 0.0099], ["C", 0.6769, 0.6756, 0.0117], ["C", 0.8333, 0.0081, 0.0131], ["C", 0.6683, 0.1713, 0.0134], ["C", 0.8383, 0.5052, 0.0142], ["C", 0.0076, 0.8415, 0.0148], ["C", 0.0042, 0.3364, 0.0148], ["Si", 0.1673, 0.6669, 0.0555], ["Si", 0.3338, 0.0008, 0.0554], ["Si", 0.1668, 0.167, 0.0543], ["Si", 0.3358, 0.501, 0.054], ["Si", 0.5, 0.8336, 0.0545], ["Si", 0.5001, 0.3358, 0.0532], ["Si", 0.668, 0.6677, 0.0536], ["Si", 0.833, 0.0018, 0.0543], ["Si", 0.6671, 0.1674, 0.0544], ["Si", 0.8339, 0.5008, 0.0548], ["Si", 0.0011, 0.8348, 0.0552], ["Si", 0.0005, 0.3334, 0.0549], ["C", 0.1667, 0.5, 0.0679], ["C", 0.3333, 0.8333, 0.0679], ["C", 0.1667, 1.0, 0.0679], ["C", 0.3333, 0.3333, 0.0679], ["C", 0.5, 0.6667, 0.0679], ["C", 0.5, 0.1667, 0.0679], ["C", 0.6667, 0.5, 0.0679], ["C", 0.8333, 0.8333, 0.0679], ["C", 0.6667, 1.0, 0.0679], ["C", 0.8333, 0.3333, 0.0679], ["C", 0.0, 0.6667, 0.0679], ["C", 0.0, 0.1667, 0.0679], ["Si", 0.1667, 0.5, 0.1088], ["Si", 0.3333, 0.8333, 0.1088], ["Si", 0.1667, 1.0, 0.1088], ["Si", 0.3333, 0.3333, 0.1088], ["Si", 0.5, 0.6667, 0.1088], ["Si", 0.5, 0.1667, 0.1088], ["Si", 0.6667, 0.5, 0.1088], ["Si", 0.8333, 0.8333, 0.1088], ["Si", 0.6667, 1.0, 0.1088], ["Si", 0.8333, 0.3333, 0.1088], ["Si", 0.0, 0.6667, 0.1088], ["Si", 0.0, 0.1667, 0.1088], ["C", 0.1667, 0.6667, 0.1225], ["C", 0.3333, 0.0, 0.1225], ["C", 0.1667, 0.1667, 0.1225], ["C", 0.3333, 0.5, 0.1225], ["C", 0.5, 0.8333, 0.1225], ["C", 0.5, 0.3333, 0.1225], ["C", 0.6667, 0.6667, 0.1225], ["C", 0.8333, 0.0, 0.1225], ["C", 0.6667, 0.1667, 0.1225], ["C", 0.8333, 0.5, 0.1225], ["C", 0.0, 0.8333, 0.1225], ["C", 0.0, 0.3333, 0.1225], ["Si", 0.1667, 0.6667, 0.1633], ["Si", 0.3333, 0.0, 0.1633], ["Si", 0.1667, 0.1667, 0.1633], ["Si", 0.3333, 0.5, 0.1633], ["Si", 0.5, 0.8333, 0.1633], ["Si", 0.5, 0.3333, 0.1633], ["Si", 0.6667, 0.6667, 0.1633], ["Si", 0.8333, 0.0, 0.1633], ["Si", 0.6667, 0.1667, 0.1633], ["Si", 0.8333, 0.5, 0.1633], ["Si", 0.0, 0.8333, 0.1633], ["Si", 0.0, 0.3333, 0.1633], ["C", 1.0, 0.5, 0.1768], ["C", 0.1667, 0.8333, 0.1768], ["C", 0.0, 0.0, 0.1768], ["C", 0.1667, 0.3333, 0.1768], ["C", 0.3333, 0.6667, 0.1768], ["C", 0.3333, 0.1667, 0.1768], ["C", 0.5, 0.5, 0.1768], ["C", 0.6667, 0.8333, 0.1768], ["C", 0.5, 1.0, 0.1768], ["C", 0.6667, 0.3333, 0.1768], ["C", 0.8333, 0.6667, 0.1768], ["C", 0.8333, 0.1667, 0.1768], ["Si", 1.0, 0.5, 0.2177], ["Si", 0.1667, 0.8333, 0.2177], ["Si", 0.0, 0.0, 0.2177], ["Si", 0.1667, 0.3333, 0.2177], ["Si", 0.3333, 0.6667, 0.2177], ["Si", 0.3333, 0.1667, 0.2177], ["Si", 0.5, 0.5, 0.2177], ["Si", 0.6667, 0.8333, 0.2177], ["Si", 0.5, 1.0, 0.2177], ["Si", 0.6667, 0.3333, 0.2177], ["Si", 0.8333, 0.6667, 0.2177], ["Si", 0.8333, 0.1667, 0.2177], ["C", 0.1667, 0.6667, 0.2313], ["C", 0.3333, 0.0, 0.2313], ["C", 0.1667, 0.1667, 0.2313], ["C", 0.3333, 0.5, 0.2313], ["C", 0.5, 0.8333, 0.2313], ["C", 0.5, 0.3333, 0.2313], ["C", 0.6667, 0.6667, 0.2313], ["C", 0.8333, 0.0, 0.2313], ["C", 0.6667, 0.1667, 0.2313], ["C", 0.8333, 0.5, 0.2313], ["C", 0.0, 0.8333, 0.2313], ["C", 0.0, 0.3333, 0.2313], ["H", 0.1667, 0.6667, 0.2544], ["H", 0.3333, 0.0, 0.2544], ["H", 0.1667, 0.1667, 0.2544], ["H", 0.3333, 0.5, 0.2544], ["H", 0.5, 0.8333, 0.2544], ["H", 0.5, 0.3333, 0.2544], ["H", 0.6667, 0.6667, 0.2544], ["H", 0.8333, 0.0, 0.2544], ["H", 0.6667, 0.1667, 0.2544], ["H", 0.8333, 0.5, 0.2544], ["H", 0.0, 0.8333, 0.2544], ["H", 0.0, 0.3333, 0.2544], ["O", 0.9992, 0.9704, 0.7408], ["O", 0.904, 0.1622, 0.7262], ["O", 0.8262, 0.5862, 0.7168], ["Si", 0.665, 0.6438, 0.6391], ["O", 0.8713, 0.0217, 0.8879], ["N", 0.9864, 0.4698, 0.7418], ["Si", 0.2952, 0.4484, 0.7007], ["Si", 0.8417, 0.3538, 0.9504], ["O", 0.9751, 0.3438, 0.6764], ["Si", 0.4894, 0.1881, 0.6419], ["Si", 0.9358, 0.966, 0.6615], ["N", 0.9019, 0.6988, 0.9638], ["Al", 0.5294, 0.3496, 0.7588], ["Al", 0.6484, 0.8646, 0.6962], ["N", 0.1723, 0.3439, 0.964], ["O", 0.4873, 0.2597, 0.7272], ["O", 0.7833, 0.782, 0.9255], ["Si", 0.6115, 0.719, 0.9395], ["Si", 0.7289, 0.1254, 0.7314], ["Si", 0.2828, 0.6024, 0.8313], ["N", 0.3338, 0.1857, 0.6293], ["O", 0.296, 0.5754, 0.8657], ["O", 0.2221, 0.7111, 0.8253], ["Al", 0.1919, 0.9655, 0.8941], ["O", 0.1451, 0.0804, 0.8769], ["Si", 0.0234, 0.8856, 0.7695], ["O", 0.1901, 0.8313, 0.9655], ["N", 0.1399, 0.3718, 0.7213], ["O", 0.6644, 0.7902, 0.6273], ["O", 0.0638, 0.9026, 0.9226], ["O", 0.2222, 0.7392, 0.6762], ["Si", 0.4368, 0.5863, 0.7559], ["O", 0.3365, 0.3304, 0.6837], ["Al", 0.0728, 0.1793, 0.7405], ["O", 0.7855, 0.7958, 0.8528], ["O", 0.812, 0.656, 0.6252], ["O", 0.5657, 0.7425, 0.9077], ["O", 0.2536, 0.0133, 0.6908], ["O", 0.8408, 0.3843, 0.9168], ["O", 0.2695, 0.521, 0.6728], ["O", 0.4884, 0.9436, 0.7919], ["O", 0.4888, 0.0409, 0.6291], ["O", 0.5144, 0.5098, 0.6265], ["O", 0.7024, 0.3542, 0.9651], ["O", 0.5484, 0.7471, 0.7669], ["Si", 0.1886, 0.4919, 0.9508], ["Si", 0.3023, 0.0977, 0.7988], ["Al", 0.6695, 0.3551, 0.8058], ["O", 0.0785, 0.1136, 0.6744], ["O", 0.021, 0.4899, 0.8739], ["O", 0.1943, 0.513, 0.917], ["Si", 0.9277, 0.5294, 0.8953], ["O", 0.0065, 0.4811, 0.6272], ["Al", 0.1544, 0.8483, 0.6664], ["O", 0.3156, 0.126, 0.9656], ["O", 0.4475, 0.6864, 0.8188], ["O", 0.937, 0.9091, 0.7947], ["O", 0.98, 0.9853, 0.6275], ["O", 0.5365, 0.5671, 0.9596], ["O", 0.7264, 0.438, 0.7671], ["O", 0.9898, 0.122, 0.8362], ["Si", 0.6586, 0.0783, 0.7974], ["Si", 0.1759, 0.825, 0.8379], ["O", 0.2769, 0.5654, 0.7656], ["O", 0.3457, 0.0148, 0.9165], ["Si", 0.3739, 0.1958, 0.7014], ["O", 0.9685, 0.9822, 0.9663], ["O", 0.6158, 0.9742, 0.7191], ["O", 0.4769, 0.0007, 0.9656], ["O", 0.3293, 0.682, 0.6286], ["Al", 0.8525, 0.9376, 0.8236], ["O", 0.6391, 0.3203, 0.6273], ["Si", 0.8775, 0.551, 0.7477], ["O", 0.7135, 0.5036, 0.8254], ["Si", 0.9499, 0.3357, 0.7118], ["O", 0.24, 0.2027, 0.806], ["N", 0.0153, 0.5078, 0.9642], ["O", 0.4779, 0.2249, 0.7895], ["Si", 0.3336, 0.6922, 0.6639], ["N", 0.9694, 0.8391, 0.6816], ["O", 0.1546, 0.8482, 0.6288], ["Al", 0.8326, 0.6512, 0.8453], ["O", 0.3107, 0.6493, 0.9654], ["O", 0.7275, 0.7773, 0.7158], ["O", 0.467, 0.4647, 0.7682], ["O", 0.4924, 0.2108, 0.6758], ["O", 0.4269, 0.5622, 0.7207], ["Si", 0.8008, 0.7022, 0.6982], ["O", 0.2219, 0.1681, 0.7241], ["Si", 0.9346, 0.8535, 0.9438], ["Si", 0.1542, 0.4654, 0.8835], ["O", 0.2856, 0.9906, 0.825], ["O", 0.0744, 0.2815, 0.7728], ["O", 0.8407, 0.2121, 0.9642], ["O", 0.7698, 0.2711, 0.7127], ["O", 0.6815, 0.6181, 0.6724], ["O", 0.1354, 0.3177, 0.6299], ["O", 0.7943, 0.9624, 0.6719], ["Si", 0.5397, 0.8216, 0.7973], ["O", 0.0973, 0.2956, 0.8809], ["O", 0.9696, 0.7144, 0.7623], ["O", 0.2006, 0.9818, 0.7733], ["O", 0.7003, 0.2183, 0.8169], ["N", 0.7042, 0.9545, 0.8101], ["Si", 0.0389, 0.676, 0.9509], ["O", 0.0446, 0.6545, 0.9175], ["O", 0.177, 0.4404, 0.8197], ["O", 0.8527, 0.1927, 0.6276], ["O", 0.1991, 0.8413, 0.8721], ["O", 0.8315, 0.585, 0.8806], ["O", 0.7184, 0.1484, 0.7654], ["Al", 0.742, 0.8369, 0.8882], ["Si", 0.1222, 0.4414, 0.7543], ["Si", 0.3418, 0.0044, 0.9499], ["O", 0.4937, 0.778, 0.6756], ["Al", 0.122, 0.2643, 0.8107], ["O", 0.0062, 0.7574, 0.831], ["Si", 0.0262, 0.1271, 0.8723], ["Al", 0.2277, 0.2398, 0.6519], ["O", 0.6511, 0.8423, 0.9645], ["Si", 0.9864, 0.3353, 0.6425], ["Al", 0.0951, 0.9995, 0.7067]]}, "structure_after_r2scan": {"lattice_angstrom": [[9.228, 5.328, 0.0], [-9.228, 5.328, 0.0], [0.0, 0.0, 46.266]], "sites_fractional": [["Si", 0.9992, 0.4971, 0.592], ["Si", 0.1628, 0.8339, 0.5941], ["Si", 0.9912, 0.9917, 0.5923], ["Si", 0.1597, 0.3284, 0.5916], ["Si", 0.3302, 0.6675, 0.5939], ["Si", 0.3274, 0.1657, 0.5922], ["Si", 0.4979, 0.4962, 0.5907], ["Si", 0.6619, 0.8237, 0.5925], ["Si", 0.4952, 0.0039, 0.5937], ["Si", 0.6613, 0.3305, 0.5919], ["Si", 0.8298, 0.663, 0.59], ["Si", 0.8303, 0.1654, 0.5919], ["C", 0.164, 0.6666, 0.5798], ["C", 0.3286, 0.9986, 0.5789], ["C", 0.1591, 0.1621, 0.5793], ["C", 0.3285, 0.4974, 0.5802], ["C", 0.498, 0.8344, 0.5808], ["C", 0.4958, 0.3304, 0.5776], ["C", 0.6627, 0.6621, 0.5765], ["C", 0.8272, 0.996, 0.5796], ["C", 0.6645, 0.165, 0.5789], ["C", 0.8317, 0.4959, 0.5791], ["C", 0.997, 0.8306, 0.5785], ["C", 0.9976, 0.3308, 0.5778], ["Si", 0.1663, 0.6672, 0.5386], ["Si", 0.3324, 0.9995, 0.5384], ["Si", 0.1654, 0.1658, 0.5381], ["Si", 0.3321, 0.4995, 0.5383], ["Si", 0.4998, 0.8342, 0.5389], ["Si", 0.4995, 0.3328, 0.5376], ["Si", 0.666, 0.666, 0.537], ["Si", 0.8318, 0.999, 0.5383], ["Si", 0.666, 0.166, 0.5381], ["Si", 0.833, 0.4989, 0.538], ["Si", 1.0, 0.8331, 0.5379], ["Si", 0.9998, 0.333, 0.5375], ["C", 0.1667, 0.5, 0.5244], ["C", 0.3333, 0.8333, 0.5244], ["C", 0.1667, 1.0, 0.5244], ["C", 0.3333, 0.3333, 0.5244], ["C", 0.5, 0.6667, 0.5244], ["C", 0.5, 0.1667, 0.5244], ["C", 0.6667, 0.5, 0.5244], ["C", 0.8333, 0.8333, 0.5244], ["C", 0.6667, 1.0, 0.5244], ["C", 0.8333, 0.3333, 0.5244], ["C", 0.0, 0.6667, 0.5244], ["C", 0.0, 0.1667, 0.5244], ["Si", 0.1667, 0.5, 0.4835], ["Si", 0.3333, 0.8333, 0.4835], ["Si", 0.1667, 1.0, 0.4835], ["Si", 0.3333, 0.3333, 0.4835], ["Si", 0.5, 0.6667, 0.4835], ["Si", 0.5, 0.1667, 0.4835], ["Si", 0.6667, 0.5, 0.4835], ["Si", 0.8333, 0.8333, 0.4835], ["Si", 0.6667, 1.0, 0.4835], ["Si", 0.8333, 0.3333, 0.4835], ["Si", 0.0, 0.6667, 0.4835], ["Si", 0.0, 0.1667, 0.4835], ["C", 0.1667, 0.6667, 0.4698], ["C", 0.3333, 0.0, 0.4698], ["C", 0.1667, 0.1667, 0.4698], ["C", 0.3333, 0.5, 0.4698], ["C", 0.5, 0.8333, 0.4698], ["C", 0.5, 0.3333, 0.4698], ["C", 0.6667, 0.6667, 0.4698], ["C", 0.8333, 0.0, 0.4698], ["C", 0.6667, 0.1667, 0.4698], ["C", 0.8333, 0.5, 0.4698], ["C", 0.0, 0.8333, 0.4698], ["C", 0.0, 0.3333, 0.4698], ["Si", 0.1667, 0.6667, 0.429], ["Si", 0.3333, 0.0, 0.429], ["Si", 0.1667, 0.1667, 0.429], ["Si", 0.3333, 0.5, 0.429], ["Si", 0.5, 0.8333, 0.429], ["Si", 0.5, 0.3333, 0.429], ["Si", 0.6667, 0.6667, 0.429], ["Si", 0.8333, 0.0, 0.429], ["Si", 0.6667, 0.1667, 0.429], ["Si", 0.8333, 0.5, 0.429], ["Si", 0.0, 0.8333, 0.429], ["Si", 0.0, 0.3333, 0.429], ["C", 1.0, 0.5, 0.4156], ["C", 0.1667, 0.8333, 0.4156], ["C", 0.0, 0.0, 0.4156], ["C", 0.1667, 0.3333, 0.4156], ["C", 0.3333, 0.6667, 0.4156], ["C", 0.3333, 0.1667, 0.4156], ["C", 0.5, 0.5, 0.4156], ["C", 0.6667, 0.8333, 0.4156], ["C", 0.5, 1.0, 0.4156], ["C", 0.6667, 0.3333, 0.4156], ["C", 0.8333, 0.6667, 0.4156], ["C", 0.8333, 0.1667, 0.4156], ["Si", 1.0, 0.5, 0.3746], ["Si", 0.1667, 0.8333, 0.3746], ["Si", 0.0, 0.0, 0.3746], ["Si", 0.1667, 0.3333, 0.3746], ["Si", 0.3333, 0.6667, 0.3746], ["Si", 0.3333, 0.1667, 0.3746], ["Si", 0.5, 0.5, 0.3746], ["Si", 0.6667, 0.8333, 0.3746], ["Si", 0.5, 1.0, 0.3746], ["Si", 0.6667, 0.3333, 0.3746], ["Si", 0.8333, 0.6667, 0.3746], ["Si", 0.8333, 0.1667, 0.3746], ["C", 0.1667, 0.6667, 0.361], ["C", 0.3333, 0.0, 0.361], ["C", 0.1667, 0.1667, 0.361], ["C", 0.3333, 0.5, 0.361], ["C", 0.5, 0.8333, 0.361], ["C", 0.5, 0.3333, 0.361], ["C", 0.6667, 0.6667, 0.361], ["C", 0.8333, 0.0, 0.361], ["C", 0.6667, 0.1667, 0.361], ["C", 0.8333, 0.5, 0.361], ["C", 0.0, 0.8333, 0.361], ["C", 0.0, 0.3333, 0.361], ["H", 0.1667, 0.6667, 0.3379], ["H", 0.3333, 0.0, 0.3379], ["H", 0.1667, 0.1667, 0.3379], ["H", 0.3333, 0.5, 0.3379], ["H", 0.5, 0.8333, 0.3379], ["H", 0.5, 0.3333, 0.3379], ["H", 0.6667, 0.6667, 0.3379], ["H", 0.8333, 0.0, 0.3379], ["H", 0.6667, 0.1667, 0.3379], ["H", 0.8333, 0.5, 0.3379], ["H", 0.0, 0.8333, 0.3379], ["H", 0.0, 0.3333, 0.3379], ["Si", 0.005, 0.4995, 0.003], ["Si", 0.1731, 0.8364, 0.0032], ["Si", 0.9986, 0.0017, 0.0005], ["Si", 0.1715, 0.3344, 0.9994], ["Si", 0.3335, 0.6648, 0.0003], ["Si", 0.3311, 0.1639, 0.9997], ["Si", 0.509, 0.5144, 0.9956], ["Si", 0.6672, 0.8378, 0.9993], ["Si", 0.5007, 0.0021, 0.0007], ["Si", 0.6717, 0.3377, 0.9998], ["Si", 0.8477, 0.6728, 1.0], ["Si", 0.8374, 0.175, 0.9996], ["C", 0.1695, 0.6683, 0.0148], ["C", 0.3368, 0.0024, 0.0152], ["C", 0.1674, 0.1663, 0.0132], ["C", 0.3414, 0.5036, 0.0133], ["C", 0.4999, 0.8343, 0.013], ["C", 0.5017, 0.3388, 0.0097], ["C", 0.6761, 0.6729, 0.0118], ["C", 0.8328, 0.005, 0.0128], ["C", 0.6676, 0.169, 0.0134], ["C", 0.8375, 0.5027, 0.0142], ["C", 0.007, 0.8395, 0.0147], ["C", 0.0035, 0.334, 0.0149], ["Si", 0.1671, 0.6666, 0.0553], ["Si", 0.3336, 0.0004, 0.0552], ["Si", 0.1666, 0.1665, 0.0541], ["Si", 0.3357, 0.5007, 0.0539], ["Si", 0.4998, 0.8331, 0.0542], ["Si", 0.4999, 0.3351, 0.0531], ["Si", 0.668, 0.6674, 0.0535], ["Si", 0.8329, 0.0013, 0.054], ["Si", 0.6668, 0.1669, 0.0543], ["Si", 0.8337, 0.5004, 0.0547], ["Si", 0.0012, 0.8347, 0.055], ["Si", 0.0003, 0.3329, 0.0548], ["C", 0.1667, 0.5, 0.0679], ["C", 0.3333, 0.8333, 0.0679], ["C", 0.1667, 1.0, 0.0679], ["C", 0.3333, 0.3333, 0.0679], ["C", 0.5, 0.6667, 0.0679], ["C", 0.5, 0.1667, 0.0679], ["C", 0.6667, 0.5, 0.0679], ["C", 0.8333, 0.8333, 0.0679], ["C", 0.6667, 1.0, 0.0679], ["C", 0.8333, 0.3333, 0.0679], ["C", 0.0, 0.6667, 0.0679], ["C", 0.0, 0.1667, 0.0679], ["Si", 0.1667, 0.5, 0.1088], ["Si", 0.3333, 0.8333, 0.1088], ["Si", 0.1667, 1.0, 0.1088], ["Si", 0.3333, 0.3333, 0.1088], ["Si", 0.5, 0.6667, 0.1088], ["Si", 0.5, 0.1667, 0.1088], ["Si", 0.6667, 0.5, 0.1088], ["Si", 0.8333, 0.8333, 0.1088], ["Si", 0.6667, 1.0, 0.1088], ["Si", 0.8333, 0.3333, 0.1088], ["Si", 0.0, 0.6667, 0.1088], ["Si", 0.0, 0.1667, 0.1088], ["C", 0.1667, 0.6667, 0.1225], ["C", 0.3333, 0.0, 0.1225], ["C", 0.1667, 0.1667, 0.1225], ["C", 0.3333, 0.5, 0.1225], ["C", 0.5, 0.8333, 0.1225], ["C", 0.5, 0.3333, 0.1225], ["C", 0.6667, 0.6667, 0.1225], ["C", 0.8333, 0.0, 0.1225], ["C", 0.6667, 0.1667, 0.1225], ["C", 0.8333, 0.5, 0.1225], ["C", 0.0, 0.8333, 0.1225], ["C", 0.0, 0.3333, 0.1225], ["Si", 0.1667, 0.6667, 0.1633], ["Si", 0.3333, 0.0, 0.1633], ["Si", 0.1667, 0.1667, 0.1633], ["Si", 0.3333, 0.5, 0.1633], ["Si", 0.5, 0.8333, 0.1633], ["Si", 0.5, 0.3333, 0.1633], ["Si", 0.6667, 0.6667, 0.1633], ["Si", 0.8333, 0.0, 0.1633], ["Si", 0.6667, 0.1667, 0.1633], ["Si", 0.8333, 0.5, 0.1633], ["Si", 0.0, 0.8333, 0.1633], ["Si", 0.0, 0.3333, 0.1633], ["C", 1.0, 0.5, 0.1768], ["C", 0.1667, 0.8333, 0.1768], ["C", 0.0, 0.0, 0.1768], ["C", 0.1667, 0.3333, 0.1768], ["C", 0.3333, 0.6667, 0.1768], ["C", 0.3333, 0.1667, 0.1768], ["C", 0.5, 0.5, 0.1768], ["C", 0.6667, 0.8333, 0.1768], ["C", 0.5, 1.0, 0.1768], ["C", 0.6667, 0.3333, 0.1768], ["C", 0.8333, 0.6667, 0.1768], ["C", 0.8333, 0.1667, 0.1768], ["Si", 1.0, 0.5, 0.2177], ["Si", 0.1667, 0.8333, 0.2177], ["Si", 0.0, 0.0, 0.2177], ["Si", 0.1667, 0.3333, 0.2177], ["Si", 0.3333, 0.6667, 0.2177], ["Si", 0.3333, 0.1667, 0.2177], ["Si", 0.5, 0.5, 0.2177], ["Si", 0.6667, 0.8333, 0.2177], ["Si", 0.5, 1.0, 0.2177], ["Si", 0.6667, 0.3333, 0.2177], ["Si", 0.8333, 0.6667, 0.2177], ["Si", 0.8333, 0.1667, 0.2177], ["C", 0.1667, 0.6667, 0.2313], ["C", 0.3333, 0.0, 0.2313], ["C", 0.1667, 0.1667, 0.2313], ["C", 0.3333, 0.5, 0.2313], ["C", 0.5, 0.8333, 0.2313], ["C", 0.5, 0.3333, 0.2313], ["C", 0.6667, 0.6667, 0.2313], ["C", 0.8333, 0.0, 0.2313], ["C", 0.6667, 0.1667, 0.2313], ["C", 0.8333, 0.5, 0.2313], ["C", 0.0, 0.8333, 0.2313], ["C", 0.0, 0.3333, 0.2313], ["H", 0.1667, 0.6667, 0.2544], ["H", 0.3333, 0.0, 0.2544], ["H", 0.1667, 0.1667, 0.2544], ["H", 0.3333, 0.5, 0.2544], ["H", 0.5, 0.8333, 0.2544], ["H", 0.5, 0.3333, 0.2544], ["H", 0.6667, 0.6667, 0.2544], ["H", 0.8333, 0.0, 0.2544], ["H", 0.6667, 0.1667, 0.2544], ["H", 0.8333, 0.5, 0.2544], ["H", 0.0, 0.8333, 0.2544], ["H", 0.0, 0.3333, 0.2544], ["O", 0.0016, 0.9535, 0.7407], ["O", 0.9056, 0.144, 0.7255], ["O", 0.8282, 0.5704, 0.7161], ["Si", 0.6644, 0.6409, 0.6392], ["O", 0.8688, 0.0047, 0.887], ["N", 0.9867, 0.4533, 0.7414], ["Si", 0.2965, 0.4356, 0.7007], ["Si", 0.8414, 0.3478, 0.9504], ["O", 0.9758, 0.3349, 0.6764], ["Si", 0.4903, 0.1828, 0.6416], ["Si", 0.9397, 0.9544, 0.6615], ["N", 0.9032, 0.6947, 0.9638], ["Al", 0.5303, 0.3313, 0.7589], ["Al", 0.6506, 0.8475, 0.6964], ["N", 0.1707, 0.3392, 0.9639], ["O", 0.488, 0.2419, 0.7272], ["O", 0.7834, 0.7735, 0.9256], ["Si", 0.6119, 0.7111, 0.9393], ["Si", 0.7311, 0.1065, 0.7315], ["Si", 0.2825, 0.5832, 0.8315], ["N", 0.3352, 0.1818, 0.6291], ["O", 0.2949, 0.5548, 0.8659], ["O", 0.2208, 0.6912, 0.8258], ["Al", 0.191, 0.9529, 0.8937], ["O", 0.1444, 0.0667, 0.8762], ["Si", 0.0249, 0.8679, 0.7694], ["O", 0.1909, 0.8275, 0.965], ["N", 0.1406, 0.3566, 0.721], ["O", 0.6627, 0.786, 0.6269], ["O", 0.0628, 0.892, 0.9223], ["O", 0.2256, 0.7277, 0.676], ["Si", 0.4375, 0.5686, 0.7559], ["O", 0.3376, 0.3181, 0.6839], ["Al", 0.074, 0.1636, 0.7403], ["O", 0.7851, 0.7776, 0.8524], ["O", 0.8113, 0.6542, 0.625], ["O", 0.5658, 0.7302, 0.9071], ["O", 0.2561, 0.9997, 0.6904], ["O", 0.8414, 0.3726, 0.9166], ["O", 0.2713, 0.5076, 0.6725], ["O", 0.4895, 0.9236, 0.7915], ["O", 0.4898, 0.0364, 0.6286], ["O", 0.5154, 0.5067, 0.6262], ["O", 0.7038, 0.3514, 0.9648], ["O", 0.5509, 0.7279, 0.7672], ["Si", 0.185, 0.4863, 0.9508], ["Si", 0.3026, 0.0779, 0.7986], ["Al", 0.6692, 0.3343, 0.8059], ["O", 0.0813, 0.1014, 0.6745], ["O", 0.0208, 0.4773, 0.8736], ["O", 0.1908, 0.5025, 0.917], ["Si", 0.9276, 0.517, 0.8951], ["O", 0.0055, 0.475, 0.6273], ["Al", 0.1589, 0.8376, 0.6662], ["O", 0.3136, 0.1209, 0.9653], ["O", 0.4464, 0.6666, 0.8189], ["O", 0.9393, 0.8919, 0.7947], ["O", 0.9809, 0.9801, 0.6274], ["O", 0.537, 0.5606, 0.9596], ["O", 0.7271, 0.4201, 0.7668], ["O", 0.9904, 0.107, 0.8359], ["Si", 0.6596, 0.0578, 0.7974], ["Si", 0.1747, 0.8058, 0.8381], ["O", 0.2779, 0.5486, 0.7654], ["O", 0.3439, 0.0068, 0.9163], ["Si", 0.3747, 0.1822, 0.7014], ["O", 0.9692, 0.9781, 0.9658], ["O", 0.6168, 0.9559, 0.719], ["O", 0.4771, 0.9993, 0.9654], ["O", 0.3307, 0.673, 0.6285], ["Al", 0.8544, 0.9204, 0.8235], ["O", 0.6388, 0.3159, 0.627], ["Si", 0.8779, 0.5337, 0.7474], ["O", 0.7133, 0.484, 0.8251], ["Si", 0.9496, 0.3188, 0.7118], ["O", 0.2385, 0.1818, 0.8052], ["N", 0.0143, 0.5029, 0.9639], ["O", 0.4785, 0.2061, 0.7894], ["Si", 0.3362, 0.6793, 0.6638], ["N", 0.9727, 0.8257, 0.681], ["O", 0.157, 0.8417, 0.6288], ["Al", 0.8308, 0.6326, 0.8449], ["O", 0.3088, 0.6441, 0.965], ["O", 0.7315, 0.7628, 0.716], ["O", 0.4654, 0.4445, 0.7675], ["O", 0.4931, 0.2002, 0.6756], ["O", 0.4284, 0.549, 0.7205], ["Si", 0.8039, 0.6885, 0.698], ["O", 0.2234, 0.153, 0.724], ["Si", 0.9354, 0.8482, 0.9437], ["Si", 0.1515, 0.4496, 0.8837], ["O", 0.2846, 0.9703, 0.8248], ["O", 0.0756, 0.2652, 0.7726], ["O", 0.8394, 0.2065, 0.9642], ["O", 0.7695, 0.2517, 0.7128], ["O", 0.6828, 0.6101, 0.6721], ["O", 0.1336, 0.3105, 0.6298], ["O", 0.7962, 0.9463, 0.6719], ["Si", 0.5407, 0.8021, 0.7974], ["O", 0.0918, 0.279, 0.8817], ["O", 0.9702, 0.6968, 0.762], ["O", 0.2023, 0.9623, 0.7729], ["O", 0.6996, 0.1975, 0.8168], ["N", 0.7049, 0.9345, 0.8101], ["Si", 0.0379, 0.6711, 0.9504], ["O", 0.0423, 0.6449, 0.9171], ["O", 0.1773, 0.4215, 0.8197], ["O", 0.8515, 0.188, 0.6274], ["O", 0.1971, 0.8258, 0.8723], ["O", 0.8288, 0.5694, 0.8804], ["O", 0.7221, 0.129, 0.7655], ["Al", 0.7402, 0.8203, 0.8875], ["Si", 0.1228, 0.4255, 0.7541], ["Si", 0.3408, 0.9996, 0.9497], ["O", 0.4969, 0.7615, 0.6753], ["Al", 0.1233, 0.2463, 0.8103], ["O", 0.0052, 0.7375, 0.8309], ["Si", 0.0243, 0.1122, 0.872], ["Al", 0.2273, 0.2315, 0.652], ["O", 0.6502, 0.8353, 0.964], ["Si", 0.9856, 0.329, 0.6425], ["Al", 0.0975, 0.9842, 0.7068]]}, "definitions": "The barrier for holes is the channel's valence edge less the insulator's, and that for electrons is the insulator's conduction edge less the channel's. By our own rule, the glass's valence edge passes over one filled level for every 20 anions, which in oxides usually puts it 0.2 to 0.7 eV under the highest, and with nitrogen can put it further. Its conduction edge passes over up to as many empty levels that are spread over fewer than ten atoms.", "run_times": ["r²SCAN and HSE06 on the channel's crystal (8 atoms): 8 s on 16 vCPUs (Intel Xeon).", "melt, quench and vibrations of the glass with PET-MAD, 6 runs (119 atoms): 1,341 to 2,160 s each on 4 vCPUs (AMD EPYC, Intel Xeon).", "r²SCAN relaxation of the glass in the DFT code, 6 runs (119 atoms): 107 to 405 s each on 16 vCPUs (AMD EPYC, Intel Xeon).", "levels of the glass in the DFT code, once with HSE06 and twice with dielectric-dependent PBE0, 6 runs (119 atoms): 224 to 442 s each on 16 vCPUs (AMD EPYC, Intel Xeon).", "melt and quench of the insulator on the channel with PET-MAD, 10 runs (290 atoms): 840 to 3,202 s each on 16 vCPUs (AMD EPYC, Intel Xeon).", "r²SCAN relaxation of the stack in the DFT code, 10 runs (386 atoms): 138 to 416 s each on 16 vCPUs (AMD EPYC, Intel Xeon)."]}